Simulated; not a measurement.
{"formula": "BiInO3", "space_group": "Pna2_1", "property": "point defect", "of": {"defect": "Tm on Bi's site"}, "method": {"name": "r²SCAN supercell at one k-point, searched from several starting structures in PBEsol, corrected for its size, and set against HSE06's band edges, with the 4f electrons of Tm held in the core, as many as Tm³⁺ has", "program": "VASP 6.6.1, with our DFT code for the band edges and the permittivity, and pydefect 0.10.1 for the correction", "known_error": "This sort of defect wasn't checked systematically, but donors' levels deeper than 0.1 eV were 0.4 eV from measured ones on average, and anion vacancies' 0.6 eV; any level at which the 4f shell of Tm gains or loses an electron is missing, and so is any charge that needs one; formation energies were 0.5 eV off for Schottky and Frenkel pairs, nearly all in halides, and a like calculation of neutral oxygen vacancies was 0.8 eV off."}, "notes": ["Charges from +2 to −2 were calculated, in a supercell of 80 atoms whose images lie 11.2 Å apart. There, at one mean-value k-point, away from Γ, VASP relaxed 14 defect structures with PBEsol, and then, with r²SCAN, the best at each charge that the defect held. A relaxation stops, often at its first step in the second functional, once it is predicted to gain under 4 meV more in the first or 8 meV in the second, and that gain is counted. One that runs out of steps may have up to 50 meV left. The size correction (after Kumagai and Oba) uses a static permittivity of 18 to 79 by axis.", "The band edges are HSE06's, by our DFT code, 4.2 eV apart. Aligned by the mean electrostatic potential, HSE06's valence-band top lies 0.54 eV below r²SCAN's, and its conduction-band bottom 0.18 eV above r²SCAN's, whose gap is 3.45 eV with the supercell's settings. These values leave out spin–orbit coupling, which narrows the ground state's gap by 0.41 eV. Unless it is said below, a deep level stays put while those edges move, so its depth changes by that edge's shift.", "The 4f electrons of Tm are held in the core, so any band edge, level or trapping that they would bring is left out.", "An electron that might trap itself beside it wasn't sought. This Tm has no valence electron left to give once the defect's charge is 0, so at +2 the further holes are on the host's atoms, some of which may have formed a new bond. Only the nearest neighbours are listed, so longer bonds may be left out.", "The remaining notes are on the crystal's structure and ground state.", "With spin–orbit coupling a gap in r²SCAN is usually too narrow, so it needn't be nearer the real one than the gap without."], "caution": "Some of these results are doubtful; see the notes after them.", "values": {"stable_charges": null, "transition_levels": null, "formation_energy_with_fermi_level_at_valence_band_top_eV": null, "formation_energy_with_fermi_level_in_mid_gap_eV": null}, "structure": {"cell": {"a": 5.965, "b": 5.624, "c": 8.436}, "sites": [["Bi", "4a", 0.062, 0.0049, 0], ["In", "4a", 0.0023, 0.5023, 0.2208], ["O", "4a", 0.0457, 0.611, 0.4619], ["O", "4a", 0.1671, 0.163, 0.2254], ["O", "4a", 0.2045, 0.197, 0.6427]], "relaxed_in": "r²SCAN", "starting_structure": "a calculated one from the Materials Project"}, "ground_state": {"method": "r²SCAN", "program": "our DFT code", "energy_above_hull_meV_per_atom": 29, "magnetic_order": "none"}, "notes_on_the_results": {"notes": ["The defect's levels aren't settled, since the search for a trapped hole found only one that has at most a quarter of its orbital on any one atom, and whose depth this method can't give. Such a carrier can still be a small polaron that one atom shares with its neighbours. By r²SCAN or r²SCAN+rVV10, with the self-interaction taken out, most that we examined had over two thirds of their orbital on seven atoms.", "What follows is what came out all the same, and none of it is settled. As the Fermi level rises through the gap, the defect's charge goes from +2 to 0. (+2/0) isn't settled: at a charge of +1, its electron might trap itself in so polar a crystal, and no distortion that would trap it was calculated. Whatever that state's energy, the charges +2 and 0 cross 0.77 eV above the valence-band top and 3.41 eV below the conduction-band bottom. The charge of 0 may not be stable at all, since the state at a charge of +1 may lie lower.", "At a charge of 0, it has 6 O at 2.19 to 2.52 Å, where Bi had 5 O at 2.19 to 2.53 Å. At a charge of +2, it has 5 O at 2.17 to 2.40 Å, where Bi had 5 O at 2.19 to 2.53 Å (of which 1 O is now 2.72 Å away).", "Formation energy, not settled: 0.66 eV with the Fermi level in mid-gap (−0.87 eV at the valence-band top and 0.66 eV at the conduction-band bottom), under the conditions of growth that favour the defect most, with chemical potentials, counted from the elements at 0 K, of −8.39 eV for Tm and −1.56 eV for Bi, in equilibrium with solid In₂O₃ from the Materials Project and solid Tm₂O₃ from the Materials Project. Where the energy is below zero, the defect would form until it had moved the Fermi level. These energies put the crystal 29 meV per atom above its competing phases of other formulas, which is within the functional's error, so it is taken as level with them, which narrows the chemical potentials' range or fixes them.", "These further numbers aren't settled. At a charge of +1 the search for a trapped hole found one that is bound by 0.50 eV, but only 22% of it lies on its leading atom. The distortion that traps the hole costs 0.72 eV, so that its light would peak at 2.96 eV. With a calculated band mass of 0.9 free-electron masses, a hydrogen-like model would bind the electron at a charge of +1 by roughly 0.035 eV.", "The remaining notes are on the crystal's structure and ground state.", "Without spin–orbit coupling, a wide gap in r²SCAN of an oxide of Bi is typically within about 10% of the measured edge of absorption."]}, "run_times": {"this_property": ["Our DFT code, r²SCAN single point (20 atoms, 36 k-points): 16 s on 4 vCPUs (AMD EPYC).", "Our DFT code, HSE06 single point with band energies (20 atoms, 24 k-points, bands at 7 k-points): 2.0 min on 16 vCPUs (AMD EPYC).", "Our DFT code, r²SCAN single point with band energies (20 atoms, 64 k-points, bands at 4 k-points): 19 s on 4 vCPUs (AMD EPYC).", "Our DFT code, r²SCAN DFPT Γ-point phonons, permittivity and Born charges with their ground state (20 atoms, 36 k-points, further k-points of its own for the field's response): 62 s on 16 vCPUs (AMD EPYC).", "pydefect, finite-size charge corrections, 22 runs: 2 to 4 s each on 4 vCPUs (AMD EPYC), summing to 53 s.", "Its runs, timed or not, include those on the perfect crystal, and any on an element, but not those behind its hull of competing phases."]}}